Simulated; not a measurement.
{"formula": "LiTeF5", "space_group": "Cc", "property": "orbital make-up of the electronic states", "method": {"name": "r²SCAN, with Löwdin's projections of the states", "program": "our DFT code", "known_error": "In our tests on 61 crystals, our DFT code and VASP agreed within 0.05 eV on a centre and 1 point on a share nine times in ten, but another choice of orbitals often changes a share by 10 to 60% of itself, and typically moves a centre by 0.1 eV, or by 0.3 for an early metal's d and 0.7 for a metal's p."}, "notes": ["Our DFT code projects the states on free atoms' orbitals, made orthogonal by Löwdin's method, and our own script averages over energy, so counts and shares are approximate.", "A shell's centre is the mean energy of the middle 80% of its filled states, over all its element's atoms, and its marks are the means around their 10% and 90% points. Its count includes its share of the bonds, so a formally empty shell has one too.", "What a shell has below the lowest energy that is counted, as in the 2s bands of N, O and F, is left out, so its count can be short.", "Energies are from the valence-band top, and states are counted down to −12 eV, or −17 for Te 5s. A shell may have gaps between its marks, so its centre is a mean and needn't be a level. Weight in a distant band can pull a mark far out, and the centre too.", "The shares of the highest filled and the lowest empty state are means over any states that are degenerate with them. Those within 0.3 eV can differ, since a flatter band nearby can outweigh that state.", "The rest of the states lies in shells that aren't named, such as most elements' outer s, or in no orbital, as between the atoms. Most metals' empty p shells aren't projected on, so their neighbours' counts and shares take in part of that weight.", "These states are calculated without spin–orbit coupling, which would split Te 5p.", "The remaining notes are on the crystal's structure and ground state.", "The gap of a halide in r²SCAN is typically 25 to 35% too narrow, by our tests."], "caution": "The crystal's structure or ground state is in some doubt; see the notes after the results.", "structure": {"cell": {"a": 9.18, "b": 6.976, "c": 7.126, "beta": 113.81}, "sites": [["Li", "4a", 0, 0.1654, 0], ["Te", "4a", 0.2147, 0.2813, 0.7056], ["F", "4a", 0.0878, 0.3315, 0.8704], ["F", "4a", 0.1434, 0.0085, 0.6843], ["F", "4a", 0.3256, 0.4724, 0.3187], ["F", "4a", 0.3553, 0.1936, 0.9632], ["F", "4a", 0.4024, 0.2084, 0.6471]], "relaxed_in": "r²SCAN", "starting_structure": "a calculated one from the Alexandria database"}, "values": {"filled_shells": {"Te 5s": {"electrons_per_atom": 1.6, "centre_eV": -7.16, "lower_mark_eV": -9.9, "upper_mark_eV": -0.1}, "Te 5p": {"electrons_per_atom": 1.5, "centre_eV": -4.31, "lower_mark_eV": -5.4, "upper_mark_eV": -0.2}, "F 2p": {"electrons_per_atom": 5.6, "centre_eV": -2.79, "lower_mark_eV": -5.2, "upper_mark_eV": -1.5}}, "shares_within_0.3_eV_of_the_valence_band_top_percent": {"F 2p": 61, "Te 5s": 23, "Te 5p": 14, "the rest": 3}, "shares_within_0.3_eV_of_the_conduction_band_bottom_percent": {"Te 5p": 59, "F 2p": 19, "Te 5s": 3, "the rest": 19}, "shares_of_the_highest_filled_state_percent": {"F 2p": 60, "Te 5s": 24, "Te 5p": 14, "the rest": 2}, "shares_of_the_lowest_empty_state_percent": {"Te 5p": 57, "F 2p": 17, "Te 5s": 2, "the rest": 23}}, "ground_state": {"method": "r²SCAN", "program": "our DFT code", "energy_above_hull_meV_per_atom": 7, "magnetic_order": "none"}, "notes_on_the_results": {"notes": ["The remaining notes are on the crystal's structure and ground state.", "The crystal lies 7 meV per atom above another structure of this formula, one built by analogy with a form of NaTeF₅, in space group Pnma."]}, "run_times": {"this_property": ["Our DFT code, r²SCAN single point with density of states (14 atoms, 100 k-points, 1,089-point k-mesh for the density of states): 62 s on 16 vCPUs (Intel Xeon)."]}}